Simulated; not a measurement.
{"formula": "Co5Zn", "space_group": "P-62m", "property": "Bader charges", "method": {"name": "r²SCAN, with Bader's analysis of the density", "program": "our DFT code", "known_error": "In our tests on over 100 crystals, our DFT code's and VASP's mean charges of an element differed by 0.01 e in the median, and by about 0.3 e at most, in perchlorates, where our DFT code's match a calculation with all the electrons."}, "notes": ["A Bader charge is not an oxidation state: in a salt it's usually smaller, and in an alloy it also counts how the atoms share the space.", "Our own script averages the atoms' charges, and gives any maximum of the density on a bond between two like atoms of a non-metal or metalloid to those atoms.", "Electrons between the atoms, as in an electride, count as an atom's unless the density has a maximum there.", "The remaining notes are on the crystal's structure and ground state.", "r²SCAN puts the magnetic metals Cr, Fe and Co too low in energy beside many of their compounds, so one that has been made can seem unstable, most of all where that element is among its competing phases.", "r²SCAN can give a metal moments that are too large, or that the real one lacks, and can choose the wrong order."], "structure": {"cell": {"a": 4.32, "c": 4.091}, "sites": [["Co", "2c", "1/3", "2/3", 0], ["Co", "3g", 0.3375, 0, 0.5], ["Zn", "1a", 0, 0, 0]], "relaxed_in": "r²SCAN", "starting_structure": "a calculated one from the Alexandria database"}, "values": {"mean_charges_e": {"Co": -0.02, "Zn": 0.09}, "mean_basin_volumes_Å3": {"Co": 11.1, "Zn": 10.9}}, "ground_state": {"method": "r²SCAN", "program": "our DFT code", "energy_above_hull_meV_per_atom": 63, "magnetic_order": "ferromagnetic"}, "run_times": {"this_property": ["Our DFT code, r²SCAN single point with Bader charges (6 atoms, 12×12×12 k-mesh, spin-polarised): 98 s on 4 vCPUs (AMD EPYC)."]}}